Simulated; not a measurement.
{"property": "adsorption energy", "adsorbate": "Cl", "adsorbate_name": "chlorine atom", "adsorbate_formula": "Cl", "surface": "bare α-Al₂O₃(1-102)", "series": ["Adsorption of single atoms on bare α-Al₂O₃(1-102), changing the element", "Adsorption of Cl on bare Al₂O₃, changing its form and face", "Adsorption of Cl on α-Al₂O₃(1-102), changing how the surface is ended"], "definition": "The energy of the slab with one adsorbate, less those of the relaxed clean slab and the free adsorbate, so that a negative one means binding. It has no zero-point, thermal or spin–orbit term.", "method": "Plane-wave PAW DFT, with a dipole correction and Gaussian smearing of 0.01 eV, extrapolated to none. r²SCAN+rVV10 relaxed the slabs at a cutoff of 570 eV with the Γ point. rev-vdW-DF2, RPBE-D3, HSE06-D3 and ωB97M-V are self-consistent single points on those structures, at 510 eV (570 for ωB97M-V). D3 is the dftd3 library's, with zero damping for RPBE and Becke–Johnson damping for HSE06. The free adsorbate is in a box, at Γ. The DFT code's cutoffs are the middle of a smooth edge, and its single points have its search for lower electronic states. Its runs with the adsorbate are spin-polarised, with the total moment held.", "slab": "The slab was cut from the bulk crystal, with 3 layers of five planes, of which the lowest is held. Its back is bare and relaxed. Its cell has 90 O and 60 Al, and one adsorbate on one side, which is 0.82 per nm².", "search": "The learned potential PET-MAD with D3 proposed poses from 64 starts and 8 further moves. DFT took a few steps in 2 trials, and went on to relax 2. The search didn't look for reactions with the surface or for sites beneath it, which may lie lower. Starts were put in contact, so a barrier may lie between the gas and a structure here.", "known_errors": "Against 25 measured energies of small molecules on bare MgO, TiO₂ and ZnO, r²SCAN+rVV10 passed our check. It missed them by 0.12 eV on average (20% of their mean), always binding too strongly, and changes between like cases by 0.08 eV (23%). The other methods' errors in the energies were 9% in rev-vdW-DF2, 17% in RPBE-D3, 24% in HSE06-D3 and 19% in ωB97M-V. None of those adsorbates had Cl, so this case counts as unchecked. In 76 adsorptions of molecules on silicon and, less often, its oxide and nitride, mostly weak ones, the mean differences from our values corrected to CCSD(T) were 8% (0.05 eV) for r²SCAN+rVV10, 10% for rev-vdW-DF2, 12% for ωB97M-V, 15% for RPBE-D3 and 17% for HSE06-D3. In 70 random cases, two searches that were at least as thorough as this one differed by over 0.05 eV in five (by up to 1.2 eV, or about 50%), and in a sixth only one of them found a minimum with the molecule whole. So a lower structure is missed in a few per cent or more. In 25 cases, 1.3 to 2 times the area moved the energy by 0.02 eV on average (1%), and 0.19 at most. In 27 cases on nine crystalline faces, a slab half as thick again moved it by 0.01 eV on average (1%) and 0.08 at most, but on rutile TiO₂(110) the thickness moved it by up to 0.3 eV (12%).", "adsorption_energy_eV": {"r²SCAN+rVV10": -1.53, "rev-vdW-DF2": -1.58, "RPBE-D3": -1.47, "HSE06-D3": -1.3, "ωB97M-V": -1.05}, "the_same_from_half_of_Cl2_eV": {"r²SCAN+rVV10": -0.23, "rev-vdW-DF2": -0.16, "RPBE-D3": -0.17, "HSE06-D3": 0.01, "ωB97M-V": 0.2}, "in_r²SCAN+rVV10": {"geometry": {"about": "A bond here is a distance within 0.4 Å of the sum of two covalent radii, or 0.3 Å with H.", "binding": "It is bonded to 1 Al of the surface.", "bonds_to_the_surface": {"adsorbate Cl to surface Al (which had bonds to 5 O)": {"ang": [2.35], "bond_index_ICOBI": [0.52]}}, "height_of_its_lowest_Cl_over_the_outermost_O_ang": 1.67, "largest_move_in_the_slab_but_for_H_ang": {"Al": 0.22}, "shortest_distance_to_its_periodic_images_ang": 10.8}, "parts_of_the_energy_eV": {"straining_the_slab": 0.65, "joining_the_two_in_those_shapes": -2.18}, "rVV10's_term_within_the_whole_eV": -0.15, "bader_charges_e": {"net_on_the_adsorbate's_atoms": -0.48, "at_its_closest_bonds_before_and_after": {"surface Al (which had bonds to 5 O)": [2.58, 2.58]}}, "shift_of_the_vacuum_level_on_adsorption_eV": 0.28, "moments_muB": {"free_adsorbate": 1.0, "clean_slab": 0.0, "slab_with_the_adsorbate": 1.0, "of_which_on_the_adsorbate_by_hirshfeld": 0.43, "largest_on_an_atom_of_the_slab": {"O": 0.44}}, "vibrations": {"about": "Harmonic and unscaled. The slab is fixed but for atoms bonded to the adsorbate (unless 6.5 or more times as heavy as their partner), so some modes are partly the slab's. The zero-point change is with all of it fixed. The adsorbed list has only modes with over 12% of their kinetic energy on the adsorbate. Modes against the surface are rough, and those under 100 cm⁻¹ aren't listed.", "rougher_modes_mostly_of_the_slab's_atom_that_also_stretch_the_bond": [{"per_cm": 450, "largest_share_of_one_Al–Cl_bond's_stretching": 0.17, "share_of_kinetic_energy_on_the_adsorbate": 0.01}, {"per_cm": 340, "largest_share_of_one_Al–Cl_bond's_stretching": 0.55, "share_of_kinetic_energy_on_the_adsorbate": 0.08}], "change_of_zero_point_energy_on_adsorption_eV": 0.03}, "structure": {"about": "In Å, from the slab's nearest atom, with z along the outward normal.", "cell_ang": [[10.798, 0.0, 0.0], [0.674, 11.272, 0.0], [0.0, 0.0, 26.0]], "adsorbate": ["Cl -1.10 0.90 1.87"], "nearest_atoms_of_the_slab": ["Al 0.00 0.00 0.00", "O -2.40 2.31 0.22", "O -0.19 1.79 -0.78", "O -1.88 -0.25 -0.77", "O -0.19 -1.82 0.21", "Al -0.98 3.48 -0.23", "O 1.77 0.05 0.21", "Al -1.94 1.42 -1.54", "O -4.36 0.44 0.20", "Al -3.48 -1.05 -0.21"]}}, "orbital_levels_from_the_vacuum_eV": {"about": "A thin slab's edges differ from a thick crystal's, and may be those of either face. An empty level within 1.2 eV of the vacuum is left out.", "r²SCAN+rVV10": {"clean_slab_over_the_whole_zone": {"highest_filled": -6.55, "lowest_empty": -1.76}, "free_adsorbate": {"highest_filled": -8.41, "lowest_empty": -7.13}, "with_the_adsorbate_on_the_mesh": {"highest_filled": -6.8, "lowest_empty": -6.14, "shares_of_those_on_the_adsorbate": [0.0, 0.43]}}, "HSE06": {"clean_slab_over_the_whole_zone": {"highest_filled": -7.35, "lowest_empty": -1.57}, "free_adsorbate": {"highest_filled": -9.18, "lowest_empty": -6.64}, "with_the_adsorbate_on_the_mesh": {"highest_filled": -7.57, "lowest_empty": -5.71, "shares_of_those_on_the_adsorbate": [0.0, 0.45]}}}, "runs_below": "They are those on the slab with its adsorbate, and any that ran out of memory. The references' had like inputs, and are left out with their warnings. The first steps were stopped after six on purpose, which the DFT code can call a failure.", "run_times": ["search for poses with the learned potential PET-MAD-S 1.6.0 and D3 (151 atoms): 608 s on 16 vCPUs (AMD EPYC).", "r²SCAN+rVV10 first steps from several poses in the DFT code (151 atoms): 311 s on 8 vCPUs (AMD EPYC).", "r²SCAN+rVV10 relaxation, 2 runs (151 atoms): 107 to 131 s each on 8 vCPUs (AMD EPYC).", "r²SCAN+rVV10 forces at displaced structures, for vibrations, in the DFT code, 2 runs (151 atoms): 734 to 927 s each on 8 vCPUs (AMD EPYC, Intel Xeon).", "r²SCAN+rVV10 single point (151 atoms): 329 s on 8 vCPUs (AMD EPYC).", "rev-vdW-DF2 and RPBE single points (151 atoms): 213 s on 8 vCPUs (AMD EPYC).", "HSE06 single point (151 atoms): 26 s on one H200.", "ωB97M-V single point (151 atoms): 43 s on one H200."]}